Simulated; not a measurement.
{"formula": "TiRuIrGa", "space_group": "F-43m", "property": "refractive index and optical absorption", "method": {"name": "r²SCAN by independent particles, moved to HSE06's gap, without excitons, local fields, phonons or spin–orbit coupling", "program": "dft"}, "notes": ["The remaining notes are on the crystal's structure and ground state.", "The ground state's two gaps alone don't show whether spin–orbit coupling has inverted the bands.", "In an intermetallic compound, boride, carbide or silicide of a transition metal, the gap in r²SCAN can be too wide as well as too narrow."], "caution": "Some of these results are doubtful; see the notes after them.", "values": {"refractive_index_at_589_nm": null, "onset_of_direct_absorption_at_1_per_μm_eV": null}, "structure": {"cell": {"a": 6.073}, "sites": [["Ti", "4a", 0, 0, 0], ["Ru", "4c", 0.25, 0.25, 0.25], ["Ir", "4d", 0.75, 0.75, 0.75], ["Ga", "4b", 0.5, 0.5, 0.5]], "relaxed_in": "r²SCAN", "starting_structure": "a calculated one from the Open Quantum Materials Database"}, "ground_state": {"method": "r²SCAN", "program": "dft", "energy_above_hull_meV_per_atom": 0, "magnetic_order": "none"}, "notes_on_the_results": {"notes": ["The unshifted direct gap is under 0.15 eV. The dipoles grow as one over that gap, and a shift doesn't shrink them, so the absorption near the edge can be far too high. So none of the figures in these notes is given as a value.", "Optical spectrum by independent particles, in the DFT code with r²SCAN, without excitons, local fields, phonons or spin–orbit coupling. Every transition is moved up by 0.44 eV, which makes the least direct gap 0.58 eV, as in HSE06. The band gap in HSE06 is 0.54 eV, and without phonons nothing is absorbed between the two.", "The transition across r²SCAN's least direct gap, at Γ, is allowed: its Kane energy 2|p|²/m is 2.63 eV, as a mean over polarisations. Both ends of the gap are degenerate there, and the Kane energy is for one state at one end, summed over those at the other. If their numbers differ, that one state is at the end with fewer.", "Averaged over polarisations, absorption reaches 1 per μm (10⁴ cm⁻¹) at 0.58 eV, which is 0.04 eV above the band gap of 0.54 eV, and 10 per μm at 1.09 eV. At 589 nm (2.10 eV) it is 49 per μm.", "Up to 8 eV, the mean ε₂ has peaks of 11 at 0.8 eV, 28 at 2.6 eV and 35 at 3.8 eV.", "With the ions held, the mean permittivity is 30.29 in the static limit, for a long-wave index of 5.50. At 589 nm the refractive index is 5.73. That photon's energy lies above the direct gap, so the index there is the real part of a complex one, and can change fast with the wavelength. The index doesn't rise from 656 nm to 486, where it is 6.51 and 5.16, so it has no Abbe number.", "Sunlight (AM1.5G) offers 65.3 mA/cm² above the band gap of 0.54 eV, of which a film 500 nm thick on a mirror, with no reflection at its front, absorbs 63.0. With only the radiative loss of a perfect absorber with that gap, the film's efficiency would be 16.1%.", "The shift exceeds the gap that it corrects, so the strength of the absorption near the edge is uncertain."], "on_the_method": {"known_error": "Our tests don't cover a spectrum that fails its checks."}}, "run_times": {"this_property": ["HSE06 single point with band energies, 2 runs (4 atoms, 7×7×7 k-mesh): 13 s (bands at 1 k-point) and 13 s (bands at 2 k-points) on 16 vCPUs (AMD EPYC).", "r²SCAN single point with independent-particle optics, 2 runs (4 atoms, 1,024 k-points): 9 s (1 k-point for the optics, 21 empty bands) and 95 s (28 empty bands) on 4 vCPUs (AMD EPYC).", "Together these used 14 vCPU-minutes."]}}